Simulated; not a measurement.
{"formula": "ZrTi5Co6", "space_group": "Cmmm", "property": "orbital make-up of the electronic states", "method": {"name": "r²SCAN, with Löwdin's projections of the states", "program": "our DFT code", "known_error": "In our tests on 61 crystals, our DFT code and VASP agreed within 0.05 eV on a centre and 1 point on a share nine times in ten, but another choice of orbitals often changes a share by 10 to 60% of itself, and typically moves a centre by 0.1 eV, or by 0.3 for an early metal's d and 0.7 for a metal's p."}, "notes": ["Our DFT code projects the states on free atoms' orbitals, made orthogonal by Löwdin's method, and our own script averages over energy, so counts and shares are approximate.", "A shell's centre is the mean energy of the middle 80% of its filled states, over all its element's atoms, and its marks are the means around their 10% and 90% points. Its count includes its share of the bonds, so a formally empty shell has one too.", "Energies are from the Fermi level, and states are counted down to −12 eV, or −17 for Zr 4d and Ti 3d. A shell may have gaps between its marks, so its centre is a mean and needn't be a level. Weight in a distant band can pull a mark far out, and the centre too.", "Densities of states are of both spins, and are converged to about 5%, except beside narrow peaks and in dips. Those at the Fermi level are averaged over about 0.1 eV, so beside a steep edge they take in its tail.", "The rest of the states lies in shells that aren't named, such as most elements' outer s, or in no orbital, as between the atoms. Most metals' empty p shells aren't projected on, so their neighbours' counts and shares take in part of that weight.", "The remaining notes are on the crystal's structure and ground state.", "r²SCAN puts the magnetic metals Cr, Fe and Co too low in energy beside many of their compounds, so one that has been made can seem unstable, most of all where that element is among its competing phases.", "r²SCAN can give a metal moments that are too large, or that the real one lacks, and can choose the wrong order."], "values": {"filled_shells": {"Zr 4d": {"electrons_per_atom": 3.3, "centre_eV": -2.71, "lower_mark_eV": -4.5, "upper_mark_eV": -0.7}, "Ti 3d": {"electrons_per_atom": 2.9, "centre_eV": -2.29, "lower_mark_eV": -4.1, "upper_mark_eV": -0.5}, "Co 3d": {"electrons_per_atom": 7.8, "centre_eV": -2.62, "lower_mark_eV": -4.0, "upper_mark_eV": -1.4}}, "states_at_the_fermi_level_per_eV_per_atom": 0.57, "mean_states_per_eV_per_atom_in_ranges_from_the_fermi_level": {"−1.5 to 0 eV": 0.69, "−0.3 to 0 eV": 0.54, "0 to 0.3 eV": 0.68, "0 to 1.5 eV": 1.35}, "shares_at_the_fermi_level_percent": {"Ti 3d": 56, "Co 3d": 17, "Zr 4d": 10, "the rest": 17}, "states_at_the_fermi_level_per_eV_per_atom_of_its_element": {"Zr 4d": 0.66, "Ti 3d": 0.76, "Co 3d": 0.2}}, "structure": {"cell": {"a": 4.276, "b": 12.845, "c": 6.067}, "sites": [["Zr", "2a", 0, 0, 0], ["Ti", "2d", 0, 0, 0.5], ["Ti", "4i", 0, 0.3298, 0], ["Ti", "4j", 0, 0.3337, 0.5], ["Co", "4l", 0, 0.5, 0.2617], ["Co", "8n", 0, 0.1706, 0.2559]], "relaxed_in": "r²SCAN", "starting_structure": "a calculated one from the Alexandria database"}, "ground_state": {"method": "r²SCAN", "program": "our DFT code", "energy_above_hull_meV_per_atom": 23, "magnetic_order": "ferromagnetic"}, "notes_on_the_results": {"notes": ["Within 1.5 eV of the Fermi level the density of states, per eV and atom and averaged over about 0.1 eV, is highest (2.61) at +1.20 eV. Within 1.5 eV of the Fermi level it is lowest (0.44) at −0.70 eV."]}, "run_times": {"this_property": ["Our DFT code, r²SCAN single point with density of states (12 atoms, 486 k-points, 2,816-point k-mesh for the density of states, spin-polarised): 69 s on 16 vCPUs (AMD EPYC)."]}}